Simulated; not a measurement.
{"formula": "RbK5O3", "space_group": "C2/m", "property": "spin–orbit splittings at the band edges", "method": {"name": "r²SCAN with spin–orbit coupling", "program": "dft", "known_error": "In our tests on 11 semiconductors with no atom heavier than tellurium, r²SCAN's split-off energies were typically 5% under the measured ones (in Carrier and Wei, arXiv:cond-mat/0403409), while its gaps are usually too narrow, and its spin splittings have had only one test against measurement (Sakano et al., arXiv:1205.3005)."}, "notes": ["The bands, and so the gap, were made self-consistent with spin–orbit coupling, with no atom moved.", "The crystal has an inversion, which with time reversal keeps every level twofold, so no band's spins are split.", "Coordinates of k are in the reciprocal axes of the conventional cell."], "caution": "The crystal's structure or ground state is in some doubt; see the notes after the results.", "structure": {"cell": {"a": 12.072, "b": 8.429, "c": 9.663, "beta": 109.56}, "sites": [["Rb", "4i", 0.2339, 0, 0.0435], ["K", "4g", 0, 0.3104, 0], ["K", "4i", 0.097, 0, 0.2905], ["K", "4i", 0.4461, 0, 0.6284], ["K", "8j", 0.175, 0.187, 0.6521], ["O", "2a", 0, 0, 0], ["O", "2c", 0, 0, 0.5], ["O", "4i", 0.3268, 0, 0.3479], ["O", "4i", 0.34, 0, 0.8262]], "relaxed_in": "r²SCAN+rVV10", "starting_structure": "a calculated one from the Alexandria database"}, "values": {"r²SCAN_gap_without_the_coupling_eV": 0.9, "r²SCAN_gap_with_the_coupling_eV": 0.9, "valence_top_at": "zone-boundary point k = (0.5, 0.5, 0)", "conduction_bottom_at": "Γ", "valence_spin_splitting_meV": 0, "valence_spin_splitting_coefficient_α_eV_Å": 0, "conduction_spin_splitting_meV": 0, "conduction_spin_splitting_coefficient_α_eV_Å": 0}, "ground_state": {"method": "r²SCAN+rVV10", "program": "dft", "energy_above_hull_meV_per_atom": 91, "magnetic_order": "none"}, "notes_on_the_results": {"notes": ["Without the coupling, neither edge is a threefold level that lies clear of the other bands, so no split-off energy is given.", "The remaining notes are on the crystal's structure and ground state.", "At its size, the gap in r²SCAN+rVV10 is typically 20 to 40% too narrow, by our tests, and can be under half the real one."]}, "run_times": {"this_property": ["r²SCAN single point (18 atoms, 18 k-points): 20 s on 4 vCPUs (Intel Xeon).", "r²SCAN single point (18 atoms, 84 k-points): 10 s on 16 vCPUs (Intel Xeon).", "r²SCAN single point with band energies, 2 runs (18 atoms, 48 k-points): 12 s (bands at 30 k-points) and 20 s (bands at 104 k-points) on 16 vCPUs (Intel Xeon).", "r²SCAN+SOC single point with band energies (18 atoms, 45 k-points, with a search for the band edges over many further k-points): 47 s on 16 vCPUs (Intel Xeon).", "Together these used 25 vCPU-minutes."]}}